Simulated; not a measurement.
{"formula": "Zr2CoAl3", "space_group": "R-3m", "property": "altermagnetism and spin splitting", "method": {"name": "r²SCAN", "program": "dft", "known_error": "Its classing of a given order agreed with a second analysis for all 137 antiferromagnets in our tests, so it is as sure as the calculated order and structure."}, "notes": ["The remaining notes are on the crystal's structure and ground state.", "r²SCAN puts the magnetic metals Cr, Fe and Co too low in energy beside many of their compounds, so one that has been made can seem unstable, most of all where that element is among its competing phases.", "A non-collinear magnetic order, of which none was calculated, may be lower.", "r²SCAN can give a metal moments that are too large, or that the real one lacks, and can choose the wrong order."], "structure": {"cell": {"a": 5.247, "c": 12.611}, "sites": [["Zr", "6c", 0, 0, 0.3733], ["Co", "3a", 0, 0, 0], ["Al", "9d", 0.5, 0, 0.5]], "relaxed_in": "r²SCAN", "starting_structure": "a calculated one from the Materials Project"}, "values": {"is_altermagnet": false, "largest_spin_moment_within_a_sphere_μB": 1.52}, "ground_state": {"method": "r²SCAN", "program": "dft", "energy_above_hull_meV_per_atom": 16, "magnetic_order": "antiferromagnetic"}, "notes_on_the_results": {"notes": ["In the calculated order, spins are opposed in 1/3 of the Co–Co pairs at 5.18 Å and in 2/3 at 5.25 Å. The real crystal's pattern can be another.", "It isn't an altermagnet, since a translation takes one spin's atoms to the other's, which makes the two spins' bands the same at every k-point. None of the orders that were searched is one.", "The remaining notes are on the crystal's structure and ground state.", "Another structure of this formula, one from Alexandria in space group P6_3/mmc, lies 12 meV per atom below the crystal."]}}